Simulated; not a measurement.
{"title": "Selective deposition: RuO₄ [ruthenium tetroxide] on a layer of the inhibitor BuSH [butanethiol] on bare Cu(111)", "layer": {"each_molecule_binds_by": "BuSH → C₄H₉S* + ½ H₂", "molecules_in_the_full_cell": 9, "molecules_per_nm2": 6.1, "note": "The layer is taken as given here, whether or not it would form and last at a process's temperature."}, "notation": "A star marks what is bound to the surface, and an inhibitor's group is written as its formula in square brackets.", "series": [{"series": "Selective deposition: RuO₄ [ruthenium tetroxide] on a layer of BuSH [butanethiol] on each surface", "what_changes": "the surface"}, {"series": "Selective deposition: each precursor on a layer of BuSH [butanethiol] on bare Cu(111)", "what_changes": "the precursor"}, {"series": "Selective deposition: RuO₄ [ruthenium tetroxide] on a layer of each inhibitor on bare Cu(111)", "what_changes": "the inhibitor"}], "method": {"slab": "The slab was cut from the bulk crystal, with 4 atomic layers. The lowest 2 are held at the bulk's places. Its pattern was then repeated in a wider cell. Learned potentials proposed the layer's packing. For this record DFT relaxed all but the 54 held atoms of the slab's 234 (Cu₁₀₈C₃₆H₈₁S₉), in a periodic cell of 13.08 by 13.08 Å at 120° (1.48 nm²) that is 30 Å high. Those atoms and that height are the full layer's.", "dft": "Plane-wave PAW DFT, with a cutoff of 540 eV (around which the plane waves fade out), a 2×2 mesh of k-points shifted from Γ by 0.5 and 0.5 of a step, Gaussian smearing of 0.2 eV and a dipole correction. Each gas is one molecule in a box, at the same cutoff. Structures were converged on r²SCAN+rVV10's own forces, to 0.05 eV/Å, or at worst 0.1, unless a doubt says otherwise, by our optimiser, in which a learned potential only chooses the next point. Each energy is then a single point with a search for lower electronic states, magnetic ones included. The values in optB88-vdW and rev-vdW-DF2 are such single points on r²SCAN+rVV10's structures, and not those methods' own minima or saddles.", "search": "The structures were proposed by the potential PET-MAD (PET-MAD-S 1.6, learned from r²SCAN without spin), with D3(BJ) added. For binding, the whole precursor was dropped on the layer from up to 24 starts, and the lowest were briefly annealed with the layer. A reaction's own start counts as bound too, unless the potential's way in to it has a hump that would hinder it. A lower start behind such a hump is noted, or listed as a reaction if it binds by over 1.8 eV. Each search's energies count from the lowest, in DFT, of a few forms of the layer alone, among them any lower one that it had itself made. These reactions were searched, unless a note says otherwise: the sort that is fastest on the clean face and up to two others, at the roomiest places that the layer leaves, and the likeliest of a few sorts of attack on the inhibitor. For each, the precursor was lowered into the layer from up to 24 starts, held with its bonds half made, and annealed. The lowest structures were climbed to saddles, or scanned along those bonds. Where the top was low, the precursor was also drawn back out by stages, to look for a higher point on its way in. DFT then converged the best path's top and its products, but didn't follow the path between them. A saddle has a negative curvature in DFT along the reacting bonds, and may have soft unstable motions besides. Where none was reached, the top is a structure that springs held, without the springs' energy, which can lie above or below the true saddle. Where the way in has a top too, the values are for the one whose free energy at 500 K is estimated to be higher, and each rate takes whichever is higher by its own method and temperature. A second learned potential also annealed some of the best structures, and its structure is used where DFT found that clearly lower. A lower pose or path, or another reaction altogether, may exist.", "warnings": "The optimiser's points go through the program's interface for dynamics, which can warn of a trajectory's energy whenever the search jumps to an unrelated structure. A real change of electronic state at a given structure shows against its single point, and is then listed as a doubt.", "states": "All of these are r²SCAN+rVV10's, unless a key names another method. An atom's number is its place in the cell, and a bonded neighbour is any atom within about 1.3 times the sum of the covalent radii, which at a saddle can be a mere contact. Energies count from the surface before the step, with any arriving gas far away. Atoms' moments are Hirshfeld's. The dipole is the whole cell's, and is positive where its positive end is on top. The room above a site is the mean distance to the inhibitors' nearest heavy atom from points 1.5, 3 and 4.5 Å above it, each counted up to 6 Å. Positions are those of the precursor and the atoms that hold it, with the vacuum along +z.", "rates": "Rates are by transition-state theory, from each named method's energies on r²SCAN+rVV10's structures, with a value for each temperature. The spread is the range of the methods' logarithms. rev-vdW-DF2 and optB88-vdW are close kin, so their agreement shows little. Gases are ideal, with their translation, rigid rotation, symmetry number and spin. Vibrations from the clean face are r²SCAN+rVV10's harmonic ones for the same sort of state without the inhibitor, so they leave out any entropy that crowding takes. Estimated vibrations come from a rule of ours, which turns a gas's rigid motions into soft vibrations and is fitted to calculated ones, so their prefactors are only typical ones. On 919 calculated states, most of them outside that fit, it misses the free energy's thermal part by 12% on average (about 13-fold in a rate at 280 °C), and by far more with bulky ligands, so it's shifted to match a like calculated state where there is one. Every site is taken to cover 0.2 nm², to match the calculated one, to ignore its neighbours and to trap each molecule that strikes it while it's empty. Desorption follows from that by detailed balance. “At once” marks a constant over kT/h, about 10¹³ s⁻¹, where this theory fails and no spread is given. A reaction's rate is how fast an unreacted site is converted for good, if that were its only reaction. A product can fall back until its by-product leaves, or until a further step uses it up, which is assumed to take a second. Only the time that a site spends unreacted is counted, so a rate can exceed that step's. The rate includes the wait for a molecule, so it can't exceed the collisions, and methods that all reach that limit may still differ on the barrier. Tunnelling, other conformers and a weakly bound molecule's free gliding are left out, so the spread isn't the whole error. These are single steps on an ideal face, and not rates of growth."}, "known_errors": ["This method's transition states missed our check against measurements: r²SCAN+rVV10 put 18 of 19, mostly of small molecules on silicon and metals, lower against the gas than experiments do, and was off by 0.38 eV on average (76% of their mean size, or 3.7 decades in a rate at 250 °C), and rev-vdW-DF2 by 0.30 eV (59%). A second check judged r²SCAN+rVV10's mean errors by pass marks that we fixed beforehand. Its measurements are mostly of small molecules, and its desorptions mostly of weakly bound ones, near 200 K. The 55 free-energy barriers to desorption from metals were 22% off, mostly too high, which passes, but is no better than guessing one value for all (rev-vdW-DF2 was 30% off, mostly too low, and misses). Without Au and Ag r²SCAN+rVV10's error is 32%, which would miss. The 31 on bare oxides and graphite were 18% off, which passes (rev-vdW-DF2 was 29% off, and misses). The 20 prefactors of desorption were 1.5 decades off, mostly too high, which only just passes, but is no better than guessing one value for all. The 16 free-energy barriers to a first reaction on metals were 26% off, mostly too low, which misses (rev-vdW-DF2 was 26% off, mostly too low, and misses). The 14 free-energy barriers to a layer's decomposition on metals were 51% off, mostly too high, which misses, and is no better than guessing one value for all (rev-vdW-DF2 was 50% off, and misses). The worst was four times too high, in a perfect layer that left its fragments no free site, and 3 more layers gave no value. The 10 chances that a precursor reacts at a collision were 4.2 decades off, too high in 8, which misses, and is no better than guessing one value for all (rev-vdW-DF2 was 4.0 decades off, too high in 8, and misses). About half of those references are our estimates from the dose that saturates a face, whereas the calculation is for its best site. The 12 chances that H₂ or CH₄ reacts at a collision with a metal were 1.6 decades off, too high in 12, which passes (rev-vdW-DF2 was 1.0 decades off, too high in 10, and passes). The 43 full layers' densities were 27% off, which misses. On metals the outcome was right for 42 of 43 molecules that react on heating, and 18 of 27 that leave whole, which misses. Another 5 of its slowest cases hadn't ended. No rate was checked for a precursor of Mo, Ru or Hf, on a native oxide, or for any precursor on a layer.", "The layer is one packing in a small periodic cell, on an ideal slab, and a missing molecule repeats in every cell. A real layer has a range of gaps, and boundaries and dirt, and can spread aside to make room. A co-reactant can also change it, as by hydrolysing a silane's remaining ligands. So these numbers don't say whether a real film grows. No barrier in a layer has been checked against a measurement.", "Forty cases on layers were searched again, from another seed and with twice the effort. In r²SCAN+rVV10, 76 bound states moved by 0.06 eV on average (5% of the binding), and three were lower by 0.2 to 0.9 eV. 126 reactions' tops moved by 0.15 eV (13% of their mean distance from the gas's level): 12 were lower by 0.2 to 1.3 eV, and 14 higher by 0.2 to 1.0. So the fastest rate at 250 °C moved over a hundredfold on 17 of 75 faces. Both searches share their potentials and their rules for sites, and can miss the same path.", "Outside the rates, energies are electronic ones, extrapolated to no smearing, with no zero-point, thermal or entropy terms and no spin–orbit coupling. They hold for this slab and coverage, and the slab's size wasn't varied for this case.", "These are calculated steps on ideal slabs, and no forecast of whether or where a film grows, even where the methods agree. A rule that we built on such steps called 22 of 50 published cases of selective deposition rightly (44%), where always saying “no selectivity” gets 25."], "on_the_full_layer": {"the_layer_alone": {"room_above_the_roomiest_site_Å": 1.7, "work_function_eV": 2.96, "dipole_e_Å": 1.62}, "binding": {"doubts": ["Some of these results are doubtful; see the notes after them."], "value": {"quantity": "adsorption energy of the whole precursor, which is negative where it binds", "eV": {"r²SCAN+rVV10": -0.9, "optB88-vdW": -0.94, "rev-vdW-DF2": -0.8}, "agreement": "The slab's 3 methods with dispersion agree on the sign, and span 0.14 eV, or 16% of r²SCAN+rVV10's value."}, "held_by": "the charge that it has traded with the surface, with no bond or hydrogen bond, going by distances", "shortest_distances_Å": {"its O to an inhibitor's H": 2.42}, "height_of_its_Ru_above_the_undisturbed_layer's_highest_heavy_atom_Å": 3.0, "bader_charge_of_the_bound_molecule_e": -0.46, "notes_on_the_results": {"doubts": ["The bound precursor is partly or wholly an ion, with no bond to the face or the layer. Such ions repel, so this binding holds only for about one to a cell, and doesn't show that they would fill the sites. No hybrid checked that transfer of charge, which semilocal functionals tend to overstate."]}}, "reactions": [{"sort": "scission of its Ru–O bond", "equation": "RuO₄ → RuO₃* + O*"}, {"sort": "an attack at a C–H bond of the inhibitor's, whose carbon is bonded to C", "equation": "[C₄H₈S]H* + RuO₄ → [C₄H₈S]ORuO₂(OH)*"}], "rates": {"celsius": [150, 250, 350], "gas_pressure_Pa": 10, "log10_collisions_with_a_site_per_second": [4.3, 4.3, 4.2], "the_whole_molecule": {"vibrations": "estimated", "entropy_of_adsorption_J_per_mol_K_at_250_C_and_1_bar": -141, "desorption": {"log10_prefactor_per_second_at_250_C": 15.4, "arrhenius_activation_energy_eV_at_250_C": {"r²SCAN+rVV10": 0.79, "rev-vdW-DF2": 0.69, "optB88-vdW": 0.82}, "log10_rate_constant_per_second": {"r²SCAN+rVV10": [6.0, 7.8, 9.0], "rev-vdW-DF2": [7.2, 8.8, 9.8], "optB88-vdW": [5.5, 7.5, 8.7], "spread": [1.7, 1.3, 1.1]}}, "log10_share_of_sites_taken_if_it_did_not_react": {"r²SCAN+rVV10": [-1.7, -3.6, -4.8], "rev-vdW-DF2": [-2.9, -4.5, -5.6], "optB88-vdW": [-1.3, -3.2, -4.5], "spread": [1.6, 1.3, 1.1]}}, "reactions": [{"equation": "RuO₄ → RuO₃* + O*"}, {"equation": "[C₄H₈S]H* + RuO₄ → [C₄H₈S]ORuO₂(OH)*, where the inhibitor's group is in square brackets", "vibrations": "estimated", "over_its_transition_state_from_the_bound_molecule": {"log10_prefactor_per_second_at_250_C": 11.6, "log10_rate_constant_per_second": {"r²SCAN+rVV10": [-2.7, 0.0, 1.9], "rev-vdW-DF2": [-2.4, 0.3, 2.1], "optB88-vdW": [-2.8, -0.1, 1.8], "spread": [0.4, 0.4, 0.3]}}, "log10_rate_per_site_per_second_if_it_were_the_only_reaction": {"r²SCAN+rVV10": [-4.4, -3.6, -3.1], "rev-vdW-DF2": [-5.2, -4.3, -5.0], "optB88-vdW": [-4.1, -3.3, -4.0], "spread": [1.1, 1.0, 1.9]}}]}}, "on_the_layer_with_one_molecule_missing": {"the_layer_alone": {"room_above_the_roomiest_site_Å": 2.6, "work_function_eV": 3.12, "dipole_e_Å": 1.5}, "binding": {"value": {"quantity": "adsorption energy of the whole precursor, which is negative where it binds", "eV": {"r²SCAN+rVV10": -3.24, "optB88-vdW": -2.56, "rev-vdW-DF2": -2.38}, "agreement": "The slab's 3 methods with dispersion agree on the sign, and span 0.86 eV, or 27% of r²SCAN+rVV10's value."}, "held_by": "bonding of its O to the face's Cu", "shortest_distances_Å": {"its O to the face's Cu": 1.92}, "height_of_its_Ru_above_the_undisturbed_layer's_highest_heavy_atom_Å": -4.3, "bader_charge_of_the_bound_molecule_e": -1.47, "notes": ["In optB88-vdW the atoms' moments differ much from r²SCAN+rVV10's in the bound precursor.", "In rev-vdW-DF2 the atoms' moments differ much from r²SCAN+rVV10's in the bound precursor."]}, "reactions": [{"sort": "scission of its Ru–O bond", "equation": "RuO₄ → RuO₃* + O*", "outcome": "Its products didn't keep their bonds as DFT relaxed them."}], "not_searched": ["No further reaction was searched, since in the learned potential the precursor reacts freely with the face itself."], "rates": {"celsius": [150, 250, 350], "gas_pressure_Pa": 10, "log10_collisions_with_a_site_per_second": [4.3, 4.3, 4.2], "the_whole_molecule": {"vibrations": "estimated", "entropy_of_adsorption_J_per_mol_K_at_250_C_and_1_bar": -172, "desorption": {"log10_prefactor_per_second_at_250_C": 17.0, "arrhenius_activation_energy_eV_at_250_C": {"r²SCAN+rVV10": 3.23, "rev-vdW-DF2": 2.37, "optB88-vdW": 2.55}, "log10_rate_constant_per_second": {"r²SCAN+rVV10": [-21.4, -14.1, -9.1], "rev-vdW-DF2": [-11.2, -5.8, -2.1], "optB88-vdW": [-13.4, -7.6, -3.6], "spread": [10.2, 8.3, 7.0]}}, "log10_share_of_sites_taken_if_it_did_not_react": {"r²SCAN+rVV10": [0.0, 0.0, 0.0], "rev-vdW-DF2": [0.0, 0.0, 0.0], "optB88-vdW": [0.0, 0.0, 0.0], "spread": [0.0, 0.0, 0.0]}}}, "notes_on_the_results": {"doubts": ["No reaction with lasting products was found, which doesn't show that there is none."]}}, "run_times": ["annealing of the layer with the learned potential PET-MAD and D3(BJ), 2 runs (220 to 234 atoms): 488 to 779 s each on 16 vCPUs (AMD EPYC, Intel Xeon).", "search for the precursor's poses on the layer with the learned potential PET-MAD and D3(BJ), 2 runs (225 to 239 atoms): 869 to 1,505 s each on 16 vCPUs (AMD EPYC).", "search for the precursor's reaction in the layer with the learned potential PET-MAD and D3(BJ), 3 runs (225 to 239 atoms): 3,436 to 7,532 s each on 16 vCPUs (AMD EPYC).", "r²SCAN+rVV10 relaxation of a molecule in the DFT code, with the learned potential PET-MAD choosing the steps (5 atoms): 27 s on 8 vCPUs (AMD EPYC).", "r²SCAN+rVV10 single point of a molecule in the DFT code, with a search for lower electronic states (5 atoms): 35 s on 8 vCPUs (AMD EPYC).", "r²SCAN+rVV10 relaxation, with the learned potential PET-MAD choosing the steps, 13 runs (220 to 239 atoms): 72 to 1,183 s each on 16 vCPUs (AMD EPYC, Intel Xeon).", "anneals by molecular dynamics, and relaxations with a learned potential, and not DFT, 7 runs (225 to 239 atoms): 95 to 215 s each on one shared H100.", "r²SCAN+rVV10 single point, with a search for lower electronic states, 11 runs (220 to 239 atoms): 1,566 to 7,156 s each on 16 vCPUs (AMD EPYC, Intel Xeon).", "r²SCAN+rVV10 search for a saddle in the DFT code, with the learned potential PET-MAD choosing the steps, 4 runs (225 to 239 atoms): 1,322 to 5,858 s each on 16 vCPUs (AMD EPYC).", "r²SCAN+rVV10 search for a saddle in the DFT code, with the learned potential PET-MAD choosing the steps, 2 runs (225 to 239 atoms): 3,153 to 7,830 s each on 32 vCPUs (Intel Xeon).", "r²SCAN+rVV10 single point, with a search for lower electronic states, 6 runs (225 to 239 atoms): 548 to 1,915 s each on 32 vCPUs (AMD EPYC, Intel Xeon).", "r²SCAN+rVV10 held relaxation, with the learned potential PET-MAD choosing the steps (239 atoms): 875 s on 16 vCPUs (AMD EPYC).", "r²SCAN+rVV10 held relaxation, with the learned potential PET-MAD choosing the steps (239 atoms): 902 s on 32 vCPUs (AMD EPYC).", "r²SCAN+rVV10 relaxation, with the learned potential PET-MAD choosing the steps, 3 runs (225 to 239 atoms): 673 to 1,591 s each on 32 vCPUs (AMD EPYC).", "rev-vdW-DF2 single point, with a search for lower electronic states, 2 runs (220 to 234 atoms): 1,113 to 1,158 s each on 16 vCPUs (Intel Xeon).", "optB88-vdW single point, with a search for lower electronic states, 2 runs (220 to 234 atoms): 811 to 915 s each on 16 vCPUs (AMD EPYC, Intel Xeon).", "rev-vdW-DF2 single point of a molecule in the DFT code, with a search for lower electronic states (5 atoms): 14 s on 8 vCPUs (AMD EPYC).", "optB88-vdW single point of a molecule in the DFT code, with a search for lower electronic states (5 atoms): 13 s on 8 vCPUs (AMD EPYC).", "rev-vdW-DF2 single point, with a search for lower electronic states, 9 runs (225 to 239 atoms): 517 to 1,251 s each on 32 vCPUs (AMD EPYC, Intel Xeon).", "optB88-vdW single point, with a search for lower electronic states, 9 runs (225 to 239 atoms): 533 to 2,001 s each on 32 vCPUs (AMD EPYC, Intel Xeon)."]}